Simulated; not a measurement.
{"formula": "ScCuAg2", "space_group": "I-4m2", "property": "plasma frequency and Fermi velocity", "method": {"name": "r²SCAN", "program": "The DFT code and BoltzTraP2 26.3.1", "known_error": "In our tests on 28 metals, its plasma frequencies missed the measured ones by 13% in the median and were mostly too high, most of all in the magnets Fe and FeSn, at 1.7 and 2.6 times the measured."}, "notes": ["BoltzTraP2 interpolated the bands from 301 irreducible k-points. The sums over the Fermi surface are at 300 K, without spin–orbit coupling. The plasma frequency is Drude's, unscreened. All electrons are taken to have one mean free path λ, which isn't calculated. Correlations that make electrons heavier are left out."], "values": {"plasma_frequency_eV": 4.85, "rms_fermi_velocity_1e5_m_per_s": 6.16, "resistivity_times_mean_free_path_1e-16_ohm_m2": 13.7, "lowest_plasma_frequency_eV": 3.63, "highest_plasma_frequency_eV": 5.35, "resistivity_times_mean_free_path_along_best_axis_1e-16_ohm_m2": 11.5, "resistivity_times_mean_free_path_along_worst_axis_1e-16_ohm_m2": 22.1}, "structure": {"cell": {"a": 4.11, "c": 7.92}, "sites": [["Sc", "2a", 0, 0, 0], ["Cu", "2c", 0, 0.5, 0.25], ["Ag", "2b", 0, 0, 0.5], ["Ag", "2d", 0, 0.5, 0.75]], "relaxed_in": "r²SCAN", "starting_structure": "a calculated one from the Alexandria database"}, "ground_state": {"method": "r²SCAN", "program": "dft", "energy_above_hull_meV_per_atom": 109, "magnetic_order": "none"}, "notes_on_the_results": {"notes": ["The plasma frequency is 5.35 eV in the ab plane and 3.63 along c, with a root mean square of 4.85. On their own k-mesh, these sums have 0.40 states per eV and atom at the Fermi level.", "The resistivity times λ is 11.5 × 10⁻¹⁶ Ω m² in the ab plane and 22.1 along c, with a harmonic mean of 13.7."]}, "run_times": {"this_property": ["r²SCAN single point with band energies, 3 runs (4 atoms, 800 k-points): from 9 s (bands at 105 k-points) to 21 s (bands at 320 k-points) on 4 vCPUs (AMD EPYC), summing to 41 s.", "BoltzTraP2, band interpolation and Boltzmann transport, 2 runs (4 atoms, 4 bands): 10 s (105 irreducible k-points) and 11 s (301 irreducible k-points) on 4 vCPUs (Intel Xeon).", "Together these used 4.1 vCPU-minutes."]}}